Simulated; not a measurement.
{"formula": "Ba6Bi2SbAt3", "space_group": "C2/m", "property": "orbital make-up of the electronic states", "method": {"name": "r²SCAN+rVV10, with Löwdin's projections of the states", "program": "our DFT code", "known_error": "In our tests on 61 crystals, our DFT code and VASP agreed within 0.05 eV on a centre and 1 point on a share nine times in ten, but another choice of orbitals often changes a share by 10 to 60% of itself, and typically moves a centre by 0.1 eV, or by 0.3 for an early metal's d and 0.7 for a metal's p."}, "notes": ["Our DFT code projects the states on free atoms' orbitals, made orthogonal by Löwdin's method, and our own script averages over energy, so counts and shares are approximate.", "A shell's centre is the mean energy of the middle 80% of its filled states, over all its element's atoms, and its marks are the means around their 10% and 90% points. Its count includes its share of the bonds, so a formally empty shell has one too.", "Energies are from the valence-band top, and states are counted down to −17 eV. A shell may have gaps between its marks, so its centre is a mean and needn't be a level. Weight in a distant band can pull a mark far out, and the centre too.", "The shares of the highest filled and the lowest empty state are means over any states that are degenerate with them. Those within 0.3 eV can differ, since a flatter band nearby can outweigh that state.", "The rest of the states lies in shells that aren't named, such as most elements' outer s, or in no orbital, as between the atoms. Most metals' empty p shells aren't projected on, so their neighbours' counts and shares take in part of that weight.", "The empty d shell of Ba is projected on for the shares, and not for the counts.", "The d shell of Ba is wide enough to take in part of the neighbours' states, so its weight in the filled states can be too high.", "These states are calculated without spin–orbit coupling, which would split At 6p, Ba 5p, Bi 6p and Sb 5p, and could mix or swap the make-up of the band edges.", "The remaining notes are on the crystal's structure and ground state.", "Nearly all the compounds of At from which the hull is built are copies of like elements' compounds, so a missing competing phase is likelier than usual.", "Spin–orbit coupling, left out unless a result names it, is strong in At. In our r²SCAN tests it raised four astatides' formation energies by 0.2 eV per At atom, lowered KAtF₄'s by as much, and narrowed the astatides' gaps by up to 0.9 eV.", "The ground state's two gaps alone don't show whether spin–orbit coupling has inverted the bands.", "Without spin–orbit coupling, the gap in r²SCAN+rVV10 of a compound of Pb, Bi or Po can be far wider than the real one, as it is in PbTe and Bi₂Te₃.", "With spin–orbit coupling a gap in r²SCAN+rVV10 is usually too narrow, unless the bands are inverted, so it needn't be nearer the real one than the gap without."], "structure": {"cell": {"a": 8.851, "b": 15.329, "c": 8.856, "beta": 109.45}, "sites": [["Ba", "4i", 0.2585, 0, 0.7844], ["Ba", "8j", 0.237, 0.1652, 0.2156], ["Bi", "4g", 0, 0.3334, 0], ["Sb", "2a", 0, 0, 0], ["At", "2d", 0, 0.5, 0.5], ["At", "4h", 0, 0.1672, 0.5]], "relaxed_in": "r²SCAN+rVV10", "starting_structure": "a guess, made by putting other elements into another crystal's structure, with its cell estimated from like compounds, by learned potentials and a fit to DFT's volumes"}, "values": {"filled_shells": {"Ba 5p": {"electrons_per_atom": 6.0, "centre_eV": -13.38, "lower_mark_eV": -13.5, "upper_mark_eV": -13.3}, "Bi 6s": {"electrons_per_atom": 1.8, "centre_eV": -8.93, "lower_mark_eV": -9.6, "upper_mark_eV": -8.9}, "Bi 6p": {"electrons_per_atom": 5.0, "centre_eV": -0.39, "lower_mark_eV": -1.0, "upper_mark_eV": -0.1}, "Sb 5s": {"electrons_per_atom": 1.8, "centre_eV": -7.35, "lower_mark_eV": -7.7, "upper_mark_eV": -7.3}, "Sb 5p": {"electrons_per_atom": 5.0, "centre_eV": -0.52, "lower_mark_eV": -1.0, "upper_mark_eV": -0.2}, "At 6p": {"electrons_per_atom": 5.7, "centre_eV": -3.44, "lower_mark_eV": null, "upper_mark_eV": -3.1}}, "shares_within_0.3_eV_of_the_valence_band_top_percent": {"Bi 6p": 51, "Ba 5d": 28, "Sb 5p": 16, "At 6p": 1, "the rest": 3}, "shares_within_0.3_eV_of_the_conduction_band_bottom_percent": {"Ba 5d": 93, "Bi 6p": 1, "At 6p": 1, "Sb 5p": 1, "the rest": 5}, "shares_of_the_highest_filled_state_percent": {"Bi 6p": 49, "Ba 5d": 28, "Sb 5p": 16, "At 6p": 5, "the rest": 2}, "shares_of_the_lowest_empty_state_percent": {"Ba 5d": 96, "the rest": 4}}, "ground_state": {"method": "r²SCAN+rVV10", "program": "our DFT code", "energy_above_hull_meV_per_atom": 0, "magnetic_order": "none"}, "notes_on_the_results": {"notes": ["Part of At 6p lies far down, among the s bands, which pull its lower mark down to −3.8 eV, so that isn't given as a value.", "The highest energy at which Ba 5p holds most of the states is −13.23 eV, and the next band begins 4.20 eV above that."]}, "run_times": {"this_property": ["Our DFT code, r²SCAN+rVV10 single point with density of states, 2 runs (12 atoms, 48 k-points, 448-point k-mesh for the density of states): 75 to 80 s each on 16 vCPUs (Intel Xeon).", "Of these, the runs added for the analysis of the shells (methods run: r²SCAN+rVV10) used 21 vCPU-minutes.", "Of these, the runs added for the analysis of the band edges (methods run: r²SCAN+rVV10) used 20 vCPU-minutes.", "A calculation may also rest on runs that weren't added for it."]}}